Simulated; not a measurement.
{"formula": "NiBi", "space_group": "Cmcm", "property": "electric field gradients and quadrupole couplings", "method": {"name": "r²SCAN", "program": "our DFT code", "known_error": "In our tests on 74 crystals, 83 quadrupole couplings of various elements lay typically 10% from the measured ones, and within 25% four times in five, though small ones can be far off."}, "notes": ["The gradients are for atoms at rest. Vzz is the tensor's principal value of largest size. A coupling is the size of eQVzz/h, for the isotope's tabulated quadrupole moment Q (Stone, IAEA, INDC(NDS)-0833, 2021, and for Bi arXiv:2503.19488). The gradients are calculated with harder PAW data than usual, which can change the gradients at elements other than Bi by about a tenth.", "Spin–orbit coupling is left out, which can move the gradients at and beside Bi. In our tests it moved some heavy elements' by next to nothing, and Bi's in Bi₂Se₃ by over half.", "The gradient at Ni is less sure than the known error says. In our repeats of gradients over 0.3 × 10²¹ V/m² that passed our other checks, our DFT code's and VASP's sizes differed by over a quarter at 17 of 48 sites of Ni and 12 of 44 of Ir, against 4% of all others."], "caution": "Some of these results are doubtful; see the notes after them.", "values": {"sites": {"Ni": {"Vzz_1e21_V_per_m2": -1.87, "asymmetry": 0.47, "isotope": "61Ni", "quadrupole_coupling_size_MHz": 7.32, "highest_NQR_line_MHz": 3.79}, "Bi": {"Vzz_1e21_V_per_m2": 12.2, "asymmetry": 0.23, "Vzz_axis": "along b (towards a neighbouring Ni)", "isotope": "209Bi", "quadrupole_coupling_size_MHz": 124, "highest_NQR_line_MHz": 20.6}}}, "structure": {"cell": {"a": 3.721, "b": 10, "c": 4.016}, "sites": [["Ni", "4c", 0, 0.0758, 0.25], ["Bi", "4c", 0, 0.3611, 0.25]], "relaxed_in": "r²SCAN", "starting_structure": "a calculated one from the Materials Cloud three-dimensional crystals database, as copied in the data set Massive Atomic Diversity"}, "ground_state": {"method": "r²SCAN", "program": "our DFT code", "energy_above_hull_meV_per_atom": 139, "magnetic_order": "none"}, "notes_on_the_results": {"notes": ["By Löwdin's projections, Bi's p orbital along the axis of Vzz holds 1.07 electrons, and the two across it 1.13 each on average. These counts move charge from anions to cations, so they compare only between sites with like neighbours, and to about 0.03 electron. In our tests an imbalance of under 0.2 electron followed the gradient poorly.", "At Ni, a coarser mesh of k-points may change the gradient by up to a quarter, or by 0.04 × 10²¹ V/m² where it is small.", "The remaining notes are on the crystal's structure and ground state.", "Another structure of this formula, one from the Materials Project in space group P6_3/mmc, lies 115 meV per atom below the crystal."]}, "run_times": {"this_property": ["Our DFT code, r²SCAN single point with electric field gradients, 2 runs (4 atoms, 800 eV cutoff): 32 s (5,400 k-points) and 53 s (13,794 k-points) on 16 vCPUs (AMD EPYC).", "Our DFT code, r²SCAN single point (4 atoms, 3,024 k-points): 33 s on 4 vCPUs (AMD EPYC).", "Together these used 25 vCPU-minutes."]}}